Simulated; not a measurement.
{"material": "ZrIr₂ on H-terminated diamond(001)", "family": "contacts to diamond", "design": {"semiconductor": "diamond", "face": "(001)", "contact": "ZrIr2", "termination": "H"}, "name": "ZrIr₂ on H-terminated diamond(001)", "semiconductor": "diamond", "semiconductor_face": "(001)", "contact": "ZrIr2", "contact_structure": "relaxed from COD 1522490", "contact_space_group": "Fd-3m", "spin": "none, so any magnetic order is left out", "terminating_element": "H", "segregated_element": null, "method": "Periodic cells of alternating semiconductor and contact, each with two interfaces and its own orientation of the contact, which takes the strain. The learned potential PET-MAD chose each cell's endings and arrangement. Our DFT code then relaxed all but the semiconductor's middle in r²SCAN (PAW, 480 eV). A barrier joins r²SCAN's Fermi level to the bulk's HSE06 band edges through the electrostatic potential in that middle, with spin–orbit coupling in the valence edge. It and the interface energy are means of the cell's two interfaces. The interface energy is against the bulk semiconductor and the strained contact, whose strain energy is the learned potential's, at the chemical potentials given, which are in the middle of any range that is left free, and against the pure element for any added atoms. That with no reservoir has each cell at the potentials that favour it least, of those that the two crystals allow. A relaxation has settled once its forces are under 0.12 eV/Å and the next step promises under 0.03 eV, or once they are under 0.35 eV/Å and two steps have gained under 0.03 eV.", "check_against_measurements": {"summary": "This method failed its comparison with measurements on such contacts. Against published hole barriers of 38 contacts on bare or terminated diamond, it was 0.62 eV off (root mean square), and 0.31 eV too high on average. The difference between two contacts or terminations was 0.66 eV off, which ties with the 0.67 eV of predicting none. Compounds and interface energies are unchecked. That comparison came before terminated faces were made to keep their order, and a rerun of most of those cases was no better. The calculated gap is 5.30 eV, against a measured 5.47 (as quoted by Baumann and Nemanich, Journal of Applied Physics 83, 2072, 1998). So these values are this method's, and aren't known to be a real contact's.", "properties": {}}, "notes": ["every interface is clean and at 0 K; the search lets the outer 3 to 4 Å of each crystal mix, which for a reactive metal can take up most or all of the contact, as that may be only 11 Å thick", "the search is short and can miss the lowest arrangement, and the barriers have no image lowering or band bending", "the k-mesh is shifted to leave out the zone's centre, so states at a band's very edge aren't sampled; a negative barrier means that the Fermi level lies in the band, and its size is rough", "VASP supplied the band edges' small steps from the k-mesh to the true extrema, and the spin–orbit shift", "each face has one terminating atom for each of its outer atoms, and the search favoured arrangements that keep that layer on it under the contact"], "electron_barrier_eV": 4.07, "hole_barrier_eV": 1.23, "hse06_band_gap_eV": 5.3, "interface_energy_J_per_m2": 2.36, "interface_energy_with_no_reservoir_J_per_m2": 2.66, "values_are": "means over the cells", "cells_without_a_result": 0, "barrier_standard_error_eV": 0.15, "barrier_standard_error_is": "from these cells' scatter", "chemical_potentials_against_the_elements_eV": {"C": 0.0, "Zr": -1.12, "Ir": -0.56}, "cells": [{"contact_face": "(100)", "contact_strains_percent": [-3.6, -3.6], "area_angstrom2": 25.4, "formula": "C88H8Ir14Zr8", "electron_barrier_eV": 3.92, "hole_barrier_eV": 1.38, "interface_energy_J_per_m2": 2.41, "rough_electron_barriers_at_the_semiconductors_upper_and_lower_faces_from_the_field_in_its_middle_eV": [3.8, 4.04], "k_mesh": [6, 6, 1], "largest_force_eV_per_angstrom": 0.325, "relaxation_settled": true, "thickest_mixed_layer_angstrom": 0.0, "contact_atoms": 22, "contact_atoms_over_3.6_angstrom_from_the_semiconductors": 20, "structure_from_the_learned_potential": {"lattice_angstrom": [[5.035, 0.0, 0.0], [0.0, 5.035, 0.0], [-0.154, -0.575, 37.597]], "species": ["Ir", "Ir", "Zr", "Ir", "Ir", "Zr", "H", "H", "H", "H", "C", "C", "C", "C", "C", "C", "C", "C", "C", "C", "C", "C", "C", "C", "C", "C", "C", "C", "C", "C", "C", "C", "C", "C", "C", "C", "C", "C", "C", "C", "C", "C", "C", "C", "C", "C", "C", "C", "C", "C", "C", "C", "C", "C", "C", "C", "C", "C", "C", "C", "C", "C", "C", "C", "C", "C", "C", "C", "C", "C", "C", "C", "C", "C", "C", "C", "C", "C", "C", "C", "C", "C", "C", "C", "C", "C", "C", "C", "C", "C", "C", "C", "C", "C", "C", "C", "C", "C", "H", "H", "H", "H", "Zr", "Ir", "Ir", "Zr", "Ir", "Ir", "Zr", "Ir", "Ir", "Zr", "Ir", "Ir", "Zr", "Ir", "Ir", "Zr"], "cartesian_positions_angstrom": [[0.53, 4.548, -15.336], [0.176, 2.059, -15.575], [2.82, 0.812, -14.378], [3.756, 3.35, -13.677], [0.317, 0.848, -13.128], [1.284, 3.34, -12.887], [0.004, 1.26, -10.736], [2.521, 1.276, -10.734], [4.994, 3.808, -10.706], [2.588, 3.798, -10.708], [2.517, 1.712, -9.728], [2.52, 3.328, -9.711], [5.033, 1.711, -9.718], [5.032, 3.325, -9.713], [1.26, 1.357, -8.909], [1.257, 3.686, -8.909], [3.776, 1.353, -8.907], [3.775, 3.686, -8.902], [1.26, 0.007, -8.099], [3.773, 5.038, -8.094], [1.259, 2.519, -7.918], [3.778, 2.517, -7.912], [2.52, 5.039, -7.171], [-0.001, 0.007, -7.17], [5.037, 2.519, -7.064], [2.515, 2.515, -7.065], [5.036, 3.792, -6.23], [2.515, 1.244, -6.225], [2.516, 3.796, -6.228], [0.004, 1.248, -6.227], [1.257, 3.789, -5.339], [3.777, 3.792, -5.343], [3.778, 1.246, -5.343], [1.26, 1.242, -5.339], [3.777, 2.523, -4.456], [1.26, 2.516, -4.457], [1.259, -0.003, -4.443], [3.776, 5.034, -4.448], [2.518, 2.518, -3.561], [2.518, 0.0, -3.561], [0.0, 2.518, -3.561], [0.0, 0.0, -3.561], [2.518, 3.777, -2.67], [2.518, 1.259, -2.67], [0.0, 3.777, -2.67], [0.0, 1.259, -2.67], [3.777, 1.259, -1.78], [3.777, 3.777, -1.78], [1.259, 1.259, -1.78], [1.259, 3.777, -1.78], [3.777, 2.518, -0.89], [3.777, 5.036, -0.89], [1.259, 2.518, -0.89], [1.259, 5.036, -0.89], [0.0, 0.0, 0.0], [0.0, 2.518, 0.0], [2.518, 0.0, 0.0], [2.518, 2.518, 0.0], [0.0, 1.259, 0.89], [0.0, 3.777, 0.89], [2.518, 1.259, 0.89], [2.518, 3.777, 0.89], [1.259, 3.777, 1.78], [1.259, 1.259, 1.78], [3.777, 3.777, 1.78], [3.777, 1.259, 1.78], [1.259, 0.0, 2.67], [1.259, 2.518, 2.67], [3.777, 0.0, 2.67], [3.777, 2.518, 2.67], [2.518, 2.518, 3.561], [2.518, 0.0, 3.561], [5.036, 2.518, 3.561], [5.036, 0.0, 3.561], [-0.0, 3.79, 4.451], [2.515, 1.244, 4.452], [2.519, 3.792, 4.45], [5.032, 1.244, 4.449], [3.775, 1.243, 5.338], [1.254, 1.244, 5.337], [1.259, 3.792, 5.337], [3.777, 3.793, 5.338], [1.258, 2.517, 6.172], [3.77, 2.518, 6.172], [1.262, 5.036, 6.283], [3.774, 0.0, 6.282], [2.514, 2.52, 7.028], [-0.002, 2.517, 7.021], [2.519, 5.038, 7.213], [5.033, -0.004, 7.206], [5.034, 3.681, 8.011], [2.519, 1.358, 8.014], [2.518, 3.681, 8.02], [5.032, 1.351, 8.013], [1.258, 1.702, 8.822], [3.774, 1.705, 8.824], [3.781, 3.324, 8.828], [1.254, 3.325, 8.831], [1.296, 1.196, 9.808], [3.764, 3.786, 9.828], [3.762, 1.244, 9.825], [1.278, 3.818, 9.825], [0.342, 2.383, 11.764], [4.143, 0.124, 12.416], [1.748, 0.154, 12.681], [2.862, 2.45, 13.647], [0.284, 3.566, 14.17], [0.186, 1.024, 14.684], [2.861, 4.967, 15.543], [1.732, 2.522, 16.169], [4.259, 2.672, 16.564], [0.349, -0.028, 17.386], [2.838, 1.085, 18.115], [2.621, 3.601, 18.507], [0.248, 2.52, 19.252], [4.282, 4.967, 20.016], [1.764, 0.263, 20.45], [2.722, 2.711, 21.23]]}, "structure_relaxed_in_r2scan": {"lattice_angstrom": [[5.035, 0.0, 0.0], [0.0, 5.035, 0.0], [-0.16, -0.586, 37.964]], "species": ["Ir", "Ir", "Zr", "Ir", "Ir", "Zr", "H", "H", "H", "H", "C", "C", "C", "C", "C", "C", "C", "C", "C", "C", "C", "C", "C", "C", "C", "C", "C", "C", "C", "C", "C", "C", "C", "C", "C", "C", "C", "C", "C", "C", "C", "C", "C", "C", "C", "C", "C", "C", "C", "C", "C", "C", "C", "C", "C", "C", "C", "C", "C", "C", "C", "C", "C", "C", "C", "C", "C", "C", "C", "C", "C", "C", "C", "C", "C", "C", "C", "C", "C", "C", "C", "C", "C", "C", "C", "C", "C", "C", "C", "C", "C", "C", "C", "C", "C", "C", "C", "C", "H", "H", "H", "H", "Zr", "Ir", "Ir", "Zr", "Ir", "Ir", "Zr", "Ir", "Ir", "Zr", "Ir", "Ir", "Zr", "Ir", "Ir", "Zr"], "cartesian_positions_angstrom": [[0.538, 4.49, -15.676], [0.196, 2.016, -15.784], [2.828, 0.785, -14.57], [3.781, 3.34, -13.901], [0.366, 0.768, -13.428], [1.353, 3.286, -13.033], [-0.003, 1.287, -10.739], [2.52, 1.281, -10.73], [5.016, 3.776, -10.722], [2.541, 3.792, -10.717], [2.515, 1.712, -9.723], [2.512, 3.334, -9.714], [5.036, 1.711, -9.727], [5.038, 3.33, -9.717], [1.255, 1.354, -8.912], [1.256, 3.69, -8.907], [3.778, 1.352, -8.918], [3.777, 3.687, -8.913], [1.256, 0.004, -8.102], [3.773, 5.038, -8.111], [1.25, 2.519, -7.916], [3.768, 2.518, -7.924], [2.517, 5.035, -7.179], [-0.006, 0.002, -7.18], [5.024, 2.52, -7.067], [2.513, 2.519, -7.069], [5.039, 3.795, -6.234], [2.511, 1.244, -6.235], [2.514, 3.792, -6.234], [-0.006, 1.245, -6.234], [1.259, 3.799, -5.34], [3.776, 3.796, -5.348], [3.77, 1.246, -5.343], [1.253, 1.249, -5.342], [3.778, 2.522, -4.458], [1.257, 2.524, -4.456], [1.259, 0.006, -4.443], [3.776, 5.037, -4.445], [2.518, 2.518, -3.561], [2.518, 0.0, -3.561], [0.0, 2.518, -3.561], [0.0, 0.0, -3.561], [2.518, 3.777, -2.67], [2.518, 1.259, -2.67], [0.0, 3.777, -2.67], [0.0, 1.259, -2.67], [3.777, 1.259, -1.78], [3.777, 3.777, -1.78], [1.259, 1.259, -1.78], [1.259, 3.777, -1.78], [3.777, 2.518, -0.89], [3.777, 5.036, -0.89], [1.259, 2.518, -0.89], [1.259, 5.036, -0.89], [0.0, 0.0, 0.0], [0.0, 2.518, 0.0], [2.518, 0.0, 0.0], [2.518, 2.518, 0.0], [0.0, 1.259, 0.89], [0.0, 3.777, 0.89], [2.518, 1.259, 0.89], [2.518, 3.777, 0.89], [1.259, 3.777, 1.78], [1.259, 1.259, 1.78], [3.777, 3.777, 1.78], [3.777, 1.259, 1.78], [1.259, 0.0, 2.67], [1.259, 2.518, 2.67], [3.777, 0.0, 2.67], [3.777, 2.518, 2.67], [2.518, 2.518, 3.561], [2.518, 0.0, 3.561], [5.036, 2.518, 3.561], [5.036, 0.0, 3.561], [-0.007, 3.791, 4.452], [2.523, 1.245, 4.453], [2.515, 3.79, 4.452], [5.043, 1.244, 4.452], [3.784, 1.246, 5.342], [1.265, 1.246, 5.344], [1.254, 3.789, 5.339], [3.772, 3.79, 5.345], [1.257, 2.52, 6.18], [3.778, 2.518, 6.182], [1.26, 5.033, 6.288], [3.778, 0.0, 6.289], [2.517, 2.519, 7.031], [0.002, 2.517, 7.032], [2.518, 5.035, 7.217], [5.037, 0.002, 7.217], [5.037, 3.684, 8.022], [2.517, 1.351, 8.02], [2.523, 3.686, 8.027], [5.038, 1.351, 8.023], [1.258, 1.709, 8.833], [3.778, 1.7, 8.831], [3.783, 3.323, 8.836], [1.259, 3.335, 8.838], [1.282, 1.225, 9.823], [3.761, 3.767, 9.841], [3.759, 1.258, 9.837], [1.279, 3.806, 9.836], [0.366, 2.409, 11.898], [4.129, 0.253, 12.58], [1.723, 0.004, 12.743], [2.821, 2.464, 13.747], [0.179, 3.555, 14.29], [0.287, 1.021, 14.795], [2.878, 4.994, 15.629], [1.724, 2.606, 16.297], [4.259, 2.618, 16.674], [0.361, -0.037, 17.492], [2.814, 1.091, 18.202], [2.673, 3.607, 18.612], [0.306, 2.511, 19.368], [4.299, 5.004, 20.103], [1.785, 0.256, 20.566], [2.757, 2.673, 21.344]]}}, {"contact_face": "(110)", "contact_strains_percent": [2.3, -3.6], "area_angstrom2": 38.0, "formula": "C108H12Ir18Zr10", "electron_barrier_eV": 4.22, "hole_barrier_eV": 1.08, "interface_energy_J_per_m2": 2.31, "k_mesh": [6, 4, 1], "largest_force_eV_per_angstrom": 0.335, "relaxation_settled": true, "thickest_mixed_layer_angstrom": 0.0, "contact_atoms": 28, "contact_atoms_over_3.6_angstrom_from_the_semiconductors": 28, "structure_from_the_learned_potential": {"lattice_angstrom": [[5.035, 0.0, 0.0], [0.0, 7.553, 0.0], [2.581, -1.321, 31.948]], "species": ["Ir", "Zr", "Zr", "Ir", "Ir", "Ir", "Ir", "Ir", "Zr", "Zr", "H", "H", "H", "H", "H", "H", "C", "C", "C", "C", "C", "C", "C", "C", "C", "C", "C", "C", "C", "C", "C", "C", "C", "C", "C", "C", "C", "C", "C", "C", "C", "C", "C", "C", "C", "C", "C", "C", "C", "C", "C", "C", "C", "C", "C", "C", "C", "C", "C", "C", "C", "C", "C", "C", "C", "C", "C", "C", "C", "C", "C", "C", "C", "C", "C", "C", "C", "C", "C", "C", "C", "C", "C", "C", "C", "C", "C", "C", "C", "C", "C", "C", "C", "C", "C", "C", "C", "C", "C", "C", "C", "C", "C", "C", "C", "C", "C", "C", "C", "C", "C", "C", "C", "C", "C", "C", "C", "C", "C", "C", "C", "C", "C", "C", "H", "H", "H", "H", "H", "H", "Zr", "Zr", "Ir", "Ir", "Ir", "Ir", "Ir", "Zr", "Zr", "Ir", "Ir", "Ir", "Ir", "Zr", "Zr", "Ir", "Ir", "Ir"], "cartesian_positions_angstrom": [[0.315, 4.095, -12.984], [3.883, 0.965, -13.011], [1.364, 6.648, -13.01], [2.832, 3.506, -12.98], [3.718, 5.47, -11.399], [1.19, 2.119, -11.404], [2.721, 0.187, -10.674], [0.204, 7.401, -10.651], [1.312, 4.804, -10.541], [3.832, 2.785, -10.518], [2.538, 7.557, -8.066], [2.558, 5.052, -8.058], [5.016, 0.004, -8.069], [4.982, 5.044, -8.063], [2.51, 2.512, -8.05], [0.026, 2.508, -8.043], [2.971, -0.01, -7.057], [2.964, 2.512, -7.046], [4.587, 7.55, -7.06], [4.583, 2.507, -7.05], [4.578, 5.031, -7.039], [2.967, 5.036, -7.035], [2.613, 1.25, -6.241], [4.942, 3.769, -6.244], [2.613, 6.295, -6.236], [4.942, 6.295, -6.238], [4.938, 1.244, -6.239], [2.608, 3.77, -6.241], [1.264, 6.294, -5.427], [1.256, 1.256, -5.435], [1.255, 3.774, -5.426], [3.773, 1.254, -5.252], [3.774, 3.774, -5.256], [3.779, 6.291, -5.25], [1.256, 2.512, -4.504], [1.257, 5.037, -4.502], [1.263, 7.551, -4.498], [3.773, -0.004, -4.405], [3.776, 5.031, -4.405], [3.781, 2.517, -4.406], [2.518, 0.0, -3.561], [2.518, 2.518, -3.561], [2.518, 5.036, -3.561], [0.0, 0.0, -3.561], [0.0, 2.518, -3.561], [0.0, 5.036, -3.561], [2.518, 1.259, -2.67], [2.518, 3.777, -2.67], [2.518, 6.294, -2.67], [0.0, 1.259, -2.67], [0.0, 3.777, -2.67], [5.036, 6.294, -2.67], [3.777, 6.294, -1.78], [3.777, 1.259, -1.78], [3.777, 3.777, -1.78], [1.259, 6.294, -1.78], [1.259, 1.259, -1.78], [1.259, 3.777, -1.78], [3.777, 7.553, -0.89], [3.777, 2.518, -0.89], [3.777, 5.036, -0.89], [1.259, 7.553, -0.89], [1.259, 2.518, -0.89], [1.259, 5.036, -0.89], [0.0, 5.036, 0.0], [0.0, 0.0, 0.0], [0.0, 2.518, 0.0], [2.518, 5.036, 0.0], [2.518, 0.0, 0.0], [2.518, 2.518, 0.0], [0.0, 6.294, 0.89], [0.0, 1.259, 0.89], [0.0, 3.777, 0.89], [2.518, 6.294, 0.89], [2.518, 1.259, 0.89], [2.518, 3.777, 0.89], [1.259, 3.777, 1.78], [1.259, 6.294, 1.78], [1.259, 1.259, 1.78], [3.777, 3.777, 1.78], [3.777, 6.294, 1.78], [3.777, 1.259, 1.78], [1.259, 5.036, 2.67], [1.259, 7.553, 2.67], [1.259, 2.518, 2.67], [3.777, 5.036, 2.67], [3.777, 7.553, 2.67], [3.777, 2.518, 2.67], [2.518, 2.518, 3.561], [2.518, 5.036, 3.561], [2.518, 0.0, 3.561], [5.036, 2.518, 3.561], [5.036, 5.036, 3.561], [5.036, 0.0, 3.561], [2.529, 3.77, 4.451], [5.027, 3.772, 4.449], [2.532, 6.296, 4.445], [5.026, 1.262, 4.44], [5.024, 6.293, 4.452], [2.531, 1.265, 4.45], [1.259, 3.776, 5.294], [1.263, 6.297, 5.284], [1.256, 1.258, 5.277], [3.782, 1.265, 5.379], [3.782, 3.769, 5.389], [3.772, 6.291, 5.392], [1.255, 2.512, 6.14], [1.261, 5.042, 6.135], [1.261, 7.558, 6.136], [3.778, 2.513, 6.312], [3.778, 5.028, 6.317], [3.78, 0.0, 6.316], [2.425, 2.518, 7.126], [0.095, 5.036, 7.122], [0.09, 2.52, 7.127], [0.099, 7.548, 7.129], [2.423, 5.036, 7.119], [2.42, 0.007, 7.131], [2.066, 3.776, 7.928], [0.446, 6.291, 7.936], [0.446, 3.779, 7.925], [0.45, 1.262, 7.936], [2.067, 1.266, 7.936], [2.068, 6.295, 7.938], [0.015, 6.301, 8.945], [5.025, 1.262, 8.939], [2.542, 1.262, 8.931], [2.475, 3.796, 8.95], [0.028, 3.796, 8.943], [2.489, 6.309, 8.952], [3.826, 3.496, 11.441], [1.305, 1.474, 11.415], [4.941, 6.131, 11.603], [2.423, 6.378, 11.596], [1.324, 4.113, 12.294], [3.84, 0.848, 12.279], [2.926, 2.774, 13.922], [3.917, 5.335, 13.966], [1.398, 7.185, 13.952], [0.408, 2.182, 13.915], [3.765, 0.54, 15.068], [1.249, 4.407, 15.084], [5.37, 6.52, 16.452], [1.437, 1.511, 16.44], [3.956, 3.448, 16.447], [2.851, 5.994, 16.464], [1.238, 4.389, 17.778], [3.759, 0.578, 17.766]]}, "structure_relaxed_in_r2scan": {"lattice_angstrom": [[5.035, 0.0, 0.0], [0.0, 7.553, 0.0], [2.612, -1.329, 32.243]], "species": ["Ir", "Zr", "Zr", "Ir", "Ir", "Ir", "Ir", "Ir", "Zr", "Zr", "H", "H", "H", "H", "H", "H", "C", "C", "C", "C", "C", "C", "C", "C", "C", "C", "C", "C", "C", "C", "C", "C", "C", "C", "C", "C", "C", "C", "C", "C", "C", "C", "C", "C", "C", "C", "C", "C", "C", "C", "C", "C", "C", "C", "C", "C", "C", "C", "C", "C", "C", "C", "C", "C", "C", "C", "C", "C", "C", "C", "C", "C", "C", "C", "C", "C", "C", "C", "C", "C", "C", "C", "C", "C", "C", "C", "C", "C", "C", "C", "C", "C", "C", "C", "C", "C", "C", "C", "C", "C", "C", "C", "C", "C", "C", "C", "C", "C", "C", "C", "C", "C", "C", "C", "C", "C", "C", "C", "C", "C", "C", "C", "C", "C", "H", "H", "H", "H", "H", "H", "Zr", "Zr", "Ir", "Ir", "Ir", "Ir", "Ir", "Zr", "Zr", "Ir", "Ir", "Ir", "Ir", "Zr", "Zr", "Ir", "Ir", "Ir"], "cartesian_positions_angstrom": [[0.297, 4.123, -13.155], [3.868, 0.969, -13.197], [1.348, 6.659, -13.196], [2.817, 3.495, -13.146], [3.653, 5.558, -11.641], [1.129, 2.064, -11.637], [2.706, 0.234, -10.795], [0.191, 7.382, -10.785], [1.303, 4.804, -10.749], [3.82, 2.804, -10.723], [2.547, 7.55, -8.065], [2.556, 5.047, -8.071], [5.008, 0.003, -8.067], [4.996, 5.048, -8.072], [2.521, 2.509, -8.054], [0.004, 2.511, -8.062], [2.967, -0.004, -7.053], [2.969, 2.517, -7.049], [4.586, 7.554, -7.055], [4.594, 2.521, -7.055], [4.586, 5.034, -7.051], [2.967, 5.04, -7.051], [2.61, 1.254, -6.243], [4.948, 3.78, -6.244], [2.602, 6.296, -6.241], [4.946, 6.295, -6.244], [4.948, 1.259, -6.247], [2.608, 3.78, -6.245], [1.256, 6.293, -5.427], [1.261, 1.263, -5.434], [1.26, 3.772, -5.433], [3.78, 1.263, -5.256], [3.778, 3.779, -5.255], [3.776, 6.298, -5.256], [1.259, 2.517, -4.5], [1.26, 5.031, -4.503], [1.258, 7.557, -4.504], [3.777, 0.003, -4.407], [3.776, 5.04, -4.408], [3.777, 2.521, -4.407], [2.518, 0.0, -3.561], [2.518, 2.518, -3.561], [2.518, 5.036, -3.561], [0.0, 0.0, -3.561], [0.0, 2.518, -3.561], [0.0, 5.036, -3.561], [2.518, 1.259, -2.67], [2.518, 3.777, -2.67], [2.518, 6.294, -2.67], [0.0, 1.259, -2.67], [0.0, 3.777, -2.67], [5.036, 6.294, -2.67], [3.777, 6.294, -1.78], [3.777, 1.259, -1.78], [3.777, 3.777, -1.78], [1.259, 6.294, -1.78], [1.259, 1.259, -1.78], [1.259, 3.777, -1.78], [3.777, 7.553, -0.89], [3.777, 2.518, -0.89], [3.777, 5.036, -0.89], [1.259, 7.553, -0.89], [1.259, 2.518, -0.89], [1.259, 5.036, -0.89], [0.0, 5.036, 0.0], [0.0, 0.0, 0.0], [0.0, 2.518, 0.0], [2.518, 5.036, 0.0], [2.518, 0.0, 0.0], [2.518, 2.518, 0.0], [0.0, 6.294, 0.89], [0.0, 1.259, 0.89], [0.0, 3.777, 0.89], [2.518, 6.294, 0.89], [2.518, 1.259, 0.89], [2.518, 3.777, 0.89], [1.259, 3.777, 1.78], [1.259, 6.294, 1.78], [1.259, 1.259, 1.78], [3.777, 3.777, 1.78], [3.777, 6.294, 1.78], [3.777, 1.259, 1.78], [1.259, 5.036, 2.67], [1.259, 7.553, 2.67], [1.259, 2.518, 2.67], [3.777, 5.036, 2.67], [3.777, 7.553, 2.67], [3.777, 2.518, 2.67], [2.518, 2.518, 3.561], [2.518, 5.036, 3.561], [2.518, 0.0, 3.561], [5.036, 2.518, 3.561], [5.036, 5.036, 3.561], [5.036, 0.0, 3.561], [2.525, 3.776, 4.451], [5.025, 3.776, 4.45], [2.527, 6.294, 4.45], [5.027, 1.259, 4.449], [5.023, 6.294, 4.45], [2.525, 1.259, 4.448], [1.258, 3.779, 5.294], [1.258, 6.297, 5.292], [1.259, 1.256, 5.29], [3.776, 1.257, 5.391], [3.776, 3.777, 5.396], [3.775, 6.299, 5.396], [1.258, 2.514, 6.14], [1.259, 5.037, 6.144], [1.26, 7.556, 6.146], [3.776, 2.515, 6.323], [3.777, 5.039, 6.323], [3.778, 0.003, 6.326], [2.427, 2.519, 7.133], [0.09, 5.03, 7.134], [0.089, 2.52, 7.133], [0.091, 7.556, 7.136], [2.429, 5.036, 7.135], [2.43, -0.001, 7.134], [2.067, 3.776, 7.94], [0.451, 6.292, 7.937], [0.451, 3.773, 7.947], [0.448, 1.263, 7.944], [2.07, 1.259, 7.941], [2.068, 6.294, 7.941], [0.029, 6.292, 8.947], [5.029, 1.256, 8.948], [2.521, 1.253, 8.945], [2.473, 3.786, 8.961], [0.044, 3.786, 8.968], [2.49, 6.297, 8.952], [3.768, 3.493, 11.546], [1.246, 1.463, 11.516], [4.971, 6.19, 11.663], [2.454, 6.324, 11.663], [1.264, 4.144, 12.422], [3.779, 0.823, 12.412], [2.928, 2.792, 14.027], [3.925, 5.344, 14.068], [1.408, 7.181, 14.062], [0.411, 2.168, 14.018], [3.766, 0.562, 15.187], [1.25, 4.402, 15.188], [5.401, 6.544, 16.562], [1.443, 1.519, 16.561], [3.964, 3.448, 16.564], [2.883, 5.975, 16.566], [1.257, 4.374, 17.859], [3.777, 0.595, 17.855]]}}], "notes_on_the_results": {"notes": ["the search could add or remove atoms at the chemical potentials given, as if from a reservoir, and the interface energy includes what that gained; had the two crystals been their only source, with pure elements left over, the same cells would give 2.66 J/m², or less if those elements reacted in turn"]}, "run_times": ["structure search with the learned potential PET-MAD, 2 runs (118 to 148 atoms): 930 to 1,235 s each on 16 vCPUs (AMD EPYC).", "r²SCAN relaxation in our DFT code, 2 runs (118 to 148 atoms): 260 to 504 s each on 16 vCPUs (AMD EPYC).", "r²SCAN single point in our DFT code, 2 runs (118 to 148 atoms): 181 to 371 s each on 16 vCPUs (AMD EPYC)."]}